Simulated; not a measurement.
{"formula": "Cs2RbTl3Br6", "space_group": "C2/m", "property": "relaxed structure and formation energy", "method": {"name": "r²SCAN+rVV10", "program": "our DFT code"}, "notes": ["A learned potential took the relaxation's first steps, and DFT finished it. No distortion of lower symmetry was looked for, except any that an order of spins or orbitals brings, so the crystal may be unstable against one.", "The values with spin–orbit coupling rest on a further run, with no atom moved. All the others leave it out. In our tests on six compounds, our DFT code and VASP differed by 0.01 eV per atom on average in the coupling's effect on the formation energy.", "The hull is built from a list of measured and predicted phases of these elements, in the same method. Most of those were relaxed by a learned potential and then loosely by DFT, which in a few left the potential's cell as it was.", "Without spin–orbit coupling, which lowers free atoms of Tl, Pb, Bi and Po, the cohesive energy is too high.", "A label such as Tl1 counts that element's sites, in the structure's order.", "The formation energy is relative to bcc Cs, bcc Rb, hcp Tl and solid Br₂.", "Our list of phases has no other structure of this formula, so none was compared.", "Without spin–orbit coupling, the gap in r²SCAN+rVV10 of a halide of Tl or Pb is typically about 10% too narrow.", "With spin–orbit coupling a gap in r²SCAN+rVV10 is usually too narrow, so it needn't be nearer the real one than the gap without."], "values": {"formation_energy_eV_per_atom": -1.453, "energy_above_hull_meV_per_atom": 42, "cohesive_energy_eV_per_atom": 2.98, "band_gap_eV": 3.49, "gap_is_direct": false, "least_direct_gap_eV": 3.6, "density_g_per_cm3": 4.98, "volume_Å3_per_atom": 40.13, "magnetic_order": "none", "formation_energy_with_spin_orbit_eV_per_atom": -1.408, "band_gap_with_spin_orbit_eV": 3.27, "least_direct_gap_with_spin_orbit_eV": 3.37, "dimensions_of_bonding": 3, "is_polar": false, "nearest_neighbours_Å": {"Tl–Br": 3.29, "Rb–Br": 3.4, "Cs–Br": 3.54}, "neighbours": {"Cs": "6 Br (4 at 3.54 and 2 at 3.56 Å) [CsBr₆ octahedron, angles 86 to 94°]", "Rb": "6 Br (2 at 3.40 and 4 at 3.46 Å) [RbBr₆ octahedron, angles 86 to 94°]", "Tl1": "6 Br (2 at 3.30 and 4 at 3.40 Å) [TlBr₆ octahedron, angles 86 to 94°]", "Tl2": "6 Br (3 at 3.29, 2 at 3.34 and 1 at 3.45 Å) [TlBr₆ octahedron, angles 86 to 96°]", "Br1": "3 Tl (1 at 3.30 and 2 at 3.34 Å) and 3 Cs (2 at 3.54 and 1 at 3.56 Å)", "Br2": "3 Tl (2 at 3.29 and 1 at 3.45 Å), 1 Rb at 3.40 Å and 2 Cs at 3.54 Å", "Br3": "3 Tl (1 at 3.29 and 2 at 3.40 Å), 2 Rb at 3.46 Å and 1 Cs at 3.56 Å"}, "lowest_mixture_of_other_formulas": [{"formula": "TlBr", "space_group": "Pm-3m", "share_of_atoms": 0.5, "formation_energy_eV_per_atom": -0.954, "structure_is_from": "the Materials Project"}, {"formula": "CsBr", "space_group": "Pm-3m", "share_of_atoms": 0.333, "formation_energy_eV_per_atom": -2.06, "structure_is_from": "the Materials Project"}, {"formula": "RbBr", "space_group": "Pm-3m", "share_of_atoms": 0.167, "formation_energy_eV_per_atom": -1.985, "structure_is_from": "the Materials Project"}], "energy_above_that_mixture_meV_per_atom": 42}, "structure": {"cell": {"a": 21.026, "b": 4.844, "c": 9.681, "beta": 102.41}, "sites": [["Cs", "4i", 0.3337, 0, 0.6738], ["Rb", "2a", 0, 0, 0], ["Tl", "2c", 0, 0, 0.5], ["Tl", "4i", 0.333, 0, 0.17], ["Br", "4i", 0.1605, 0, 0.5903], ["Br", "4i", 0.1656, 0, 0.0597], ["Br", "4i", 0.4931, 0, 0.2509]], "relaxed_in": "r²SCAN+rVV10", "before_relaxation": {"source": "a calculated one from the Alexandria database", "space_group": "C2/m", "cell": {"a": 21.563, "b": 4.962, "c": 9.887, "beta": 102.72}, "sites": [["Cs", "4i", 0.334, 0, 0.6723], ["Rb", "2a", 0, 0, 0], ["Tl", "2c", 0, 0, 0.5], ["Tl", "4i", 0.3354, 0, 0.1686], ["Br", "4i", 0.1615, 0, 0.5922], ["Br", "4i", 0.1662, 0, 0.0628], ["Br", "4i", 0.4939, 0, 0.2501]]}}, "notes_on_the_results": {"notes": ["Through its 6 Br, each Tl shares edges with 6 Tl. That count leaves out Cs and Rb.", "The RbBr in the mixture lies 3 meV per atom below its usual form, which is in space group Fm-3m (COD 9009737).", "No moments survive from a start with parallel spins.", "The band gap is indirect, from the zone-boundary point k = (0.5, 0.5, −0.5) to the zone-boundary point k = (1, 0, −0.5). The least direct gap lies at the zone-boundary point k = (1, 0, −0.5). Here k is in the reciprocal axes of the conventional cell."], "on_the_method": {"known_error": "On compounds with a large volume per atom in our tests, it missed measured formation enthalpies by 0.06 eV per atom and volumes by 1.7% on average. Its competing phases and elements may have used any of our builds. Put on one zero, their energies agreed within 0.13 meV per atom in nine of ten, but about one magnetic run in fifty ended in another state."}}, "run_times": {"relaxation_and_ground_state": ["The learned potential PET-MAD, first guess at the structure, which DFT may not use (12 atoms): 8 s on 4 vCPUs (AMD EPYC).", "Our DFT code, r²SCAN+rVV10 single point, 2 runs (12 atoms): 8 s (15 k-points) and 20 s (25 k-points, spin-polarised) on 4 vCPUs (Intel Xeon).", "Our DFT code, r²SCAN+rVV10 relaxation, 2 runs (12 atoms): 6 s (25 k-points, 6 steps) and 6 s (96 k-points, 2 steps) on 16 vCPUs (AMD EPYC).", "Our DFT code, r²SCAN+rVV10 single point with band energies, 2 runs (12 atoms, 25 k-points): 5 s (bands at 56 k-points) and 9 s (bands at 55 k-points) on 16 vCPUs.", "Our DFT code, r²SCAN+rVV10+SOC single point with band energies, 2 runs (12 atoms, 15 k-points): 13 s (with a search for the band edges over many further k-points) and 29 s (bands at 12 k-points) on 16 vCPUs.", "Together these used 21 vCPU-minutes."]}}